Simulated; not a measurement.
{"formula": "CuN4H12I4", "space_group": "C2/m", "property": "relaxed structure and formation energy", "method": {"name": "r²SCAN+U+rVV10 (U = 3 eV on Cu)", "program": "dft", "known_error": "On molecular and organic crystals with hydrogen in our tests, none with a Hubbard U, it put 14 formation energies 0.1 eV per atom below their measured enthalpies, and made volumes 5% too small, on average. Its competing phases and elements may have used one too. Put on one zero, their energies agreed within 0.13 meV per atom in nine of ten, but about one magnetic run in fifty ended in another state."}, "notes": ["The values with spin–orbit coupling rest on a further run, with no atom moved and the spins started along c. All the others leave it out.", "The hull is built from a list of measured and predicted phases of these elements, in the same method. Most of those were relaxed by a learned potential and then loosely by DFT, which in a few left the potential's cell as it was.", "The energies of the metals with a U, and of O₂, F₂ and Cl₂, each have a shift that is fitted to measured formation enthalpies.", "The formation energy leaves out zero-point energy, which matters with so much hydrogen, and in our tests those of compounds rich in N–H bonds lay 0.06 to 0.19 eV per atom below their measured enthalpies.", "A label such as H1 counts that element's sites, in the structure's order.", "Our list of phases has no other structure of this formula, so none was compared.", "In our tests on ten oxides and oxychlorides of divalent Cu, the gap in r²SCAN with a U missed measured ones by 0.4 eV on average, and was from 1.0 too narrow to 0.4 too wide.", "With spin–orbit coupling a gap in r²SCAN+U+rVV10 is usually too narrow, so it needn't be nearer the real one than the gap without.", "r²SCAN+U+rVV10 can choose the wrong magnetic order, or give one to a crystal that really has none."], "caution": "Some of these results are doubtful; see the notes after them.", "structure": {"cell": {"a": 11.803, "b": 8.786, "c": 6.516, "beta": 111.76}, "sites": [["Cu", "2a", 0, 0, 0], ["N", "8j", 0.0931, 0.166, 0.2122], ["H", "8j", 0.036, 0.2514, 0.2192], ["H", "8j", 0.1357, 0.1288, 0.3708], ["H", "8j", 0.1586, 0.2151, 0.1668], ["I", "4i", 0.1987, 0, 0.7822], ["I", "4i", 0.4076, 0, 0.2828]], "relaxed_in": "r²SCAN+U+rVV10 (U = 3 eV on Cu)", "before_relaxation": {"source": "a calculated one from the Materials Project", "space_group": "C2/m", "cell": {"a": 11.997, "b": 9.137, "c": 6.645, "beta": 110.92}, "sites": [["Cu", "2a", 0, 0, 0], ["N", "8j", 0.0915, 0.1584, 0.2099], ["H", "8j", 0.046, 0.2557, 0.1878], ["H", "8j", 0.1093, 0.1278, 0.3667], ["H", "8j", 0.1721, 0.1793, 0.1937], ["I", "4i", 0.2061, 0, 0.785], ["I", "4i", 0.4114, 0, 0.281]]}}, "values": {"formation_energy_eV_per_atom": -0.399, "energy_above_hull_meV_per_atom": 65, "band_gap_eV": 1.86, "gap_is_direct": false, "least_direct_gap_eV": 1.96, "density_g_per_cm3": 3.38, "volume_Å3_per_atom": 14.94, "magnetic_order": "ferromagnetic", "kind_of_order_is_decided_in_this_method": false, "net_moment_μB_per_formula_unit": 1.0, "formation_energy_with_spin_orbit_eV_per_atom": -0.395, "band_gap_with_spin_orbit_eV": 1.73, "dimensions_of_bonding": 0, "is_polar": false, "nearest_neighbours_Å": {"N–H": 1.02, "Cu–N": 2.03, "H–I": 2.75}, "neighbours": {"Cu": "4 N at 2.03 Å and 2 I at 3.16 Å [CuN₄I₂ octahedron]", "N": "3 H at 1.02 Å and 1 Cu at 2.03 Å", "H1 and H3": "1 N at 1.02 Å, facing 1 I at 2.78 to 2.97 Å (N–H···I 142 to 172°)", "H2": "1 N at 1.02 Å, facing 1 I at 2.75 Å (N–H···I 167°)", "I1": "2 H at 2.75 Å (bonded to other atoms), 1 Cu at 3.16 Å and 1 I at 3.28 Å (Cu–I–I 88°)", "I2": "2 H at 2.78 Å (bonded to other atoms) and 2 I at 2.86 and 3.28 Å (I–I–I 179°)"}, "lowest_mixture_of_other_formulas": [{"formula": "NH4I", "space_group": "P4/nmm", "share_of_atoms": 0.857, "formation_energy_eV_per_atom": -0.499, "structure_is_from": "the Materials Project"}, {"formula": "CuI", "space_group": "P3m1", "share_of_atoms": 0.095, "formation_energy_eV_per_atom": -0.369, "structure_is_from": "the Materials Project"}, {"formula": "N2", "share_of_atoms": 0.048}], "energy_above_that_mixture_meV_per_atom": 65}, "notes_on_the_results": {"notes": ["DFT reaches this structure both by itself and after a learned potential has taken the relaxation's first steps. No distortion of lower symmetry was looked for, except any that an order of spins or orbitals brings, so the crystal may be unstable against one.", "The lowest orders that were compared lie within 1 meV per magnetic atom of each other, so in this method the crystal would order only below about 10 K, if at all, unless other pairs of spins couple more strongly.", "The strongest bonds, judged by their lengths, form separate CuN₄H₁₂I₂ and I₂ groups, and the shortest contact between those is H–I at 2.75 Å. That joins two of one kind of part, and not parts of different kinds. Between atoms other than H it is I–I at 3.28 Å.", "The formation energy is relative to Cu's fitted energy, N₂ molecules, H₂ molecules and solid I₂.", "The magnetic order is undecided, since the lowest states are too close to rank with confidence.", "The gap depends on the order: in r²SCAN+U+rVV10 and on the same k-points, another state, with opposed spins and no net moment, has a gap that is 0.07 eV wider.", "Occupations of the d shells' natural orbitals, out of 1 for each spin, with U = 3 eV on Cu: Cu, majority 1.00 × 3, 0.99 × 2 and minority 1.00 × 3, 0.99, 0.39.", "The electrons with a U may settle in several states, and this is the lowest that a search found in this cell.", "The band gap is indirect, from Γ to a point near k = (0.39, 0.07, −0.43). Both edges of the gap belong to the majority spin. The least direct gap within one spin lies at the zone-boundary point k = (0.5, 0.5, −0.5). Here k is in the reciprocal axes of the conventional cell."]}, "run_times": {"relaxation_and_ground_state": ["The learned potential PET-MAD, first guess at the structure, which DFT may not use (21 atoms): 20 s on 4 vCPUs (Intel Xeon).", "r²SCAN+U+rVV10 single point, 13 runs (spin-polarised): from 7 s (21 atoms, 30 k-points, light settings) to 22 s (42 atoms, 24 k-points, light settings) on 16 vCPUs (AMD EPYC), summing to 2.3 min.", "r²SCAN+U+rVV10 single point, 3 runs (21 atoms, light settings): from 12 s (30 k-points) to 19 s (24 k-points, spin-polarised) on 4 vCPUs (AMD EPYC), summing to 46 s.", "r²SCAN+U+rVV10 search for the lowest filling of the orbitals, 3 runs (21 atoms, spin-polarised, light settings): from 20 s to 51 s (both of those: 12 k-points) on 4 vCPUs, summing to 94 s.", "r²SCAN+U+rVV10 relaxation, 5 runs (spin-polarised): from 15 s (21 atoms, 24 k-points, 8 steps) to 60 s (42 atoms, 75 k-points, 2 steps) on 16 vCPUs (AMD EPYC), summing to 2.5 min.", "r²SCAN+U+rVV10 single point with band energies, 4 runs (21 atoms, spin-polarised): from 12 s (24 k-points, bands at 15 k-points) to 26 s (150 k-points, bands at 89 k-points) on 16 vCPUs (AMD EPYC), summing to 73 s.", "r²SCAN+U+rVV10+SOC single point with band energies, 2 runs (21 atoms, 24 k-points): 69 s (bands at 15 k-points) and 7.6 min (with a search for the band edges over many further k-points) on 16 vCPUs (AMD EPYC).", "Together these used 4.1 vCPU-hours."]}}